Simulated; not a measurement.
{"formula": "NbFe4B2", "space_group": "Cmmm", "property": "Bader charges", "method": {"name": "r²SCAN, with Bader's analysis of the density", "program": "our DFT code", "known_error": "In our tests on over 100 crystals, our DFT code's and VASP's mean charges of an element differed by 0.01 e in the median, and by about 0.3 e at most, in perchlorates, where our DFT code's match a calculation with all the electrons."}, "notes": ["A Bader charge is not an oxidation state: in a salt it's usually smaller, and in an alloy it also counts how the atoms share the space.", "Our own script averages the atoms' charges, and gives any maximum of the density on a bond between two like atoms of a non-metal or metalloid to those atoms.", "Electrons between the atoms, as in an electride, count as an atom's unless the density has a maximum there.", "The remaining notes are on the crystal's structure and ground state.", "r²SCAN puts the magnetic metals Cr, Fe and Co too low in energy beside many of their compounds, so one that has been made can seem unstable, most of all where that element is among its competing phases.", "r²SCAN can give a metal moments that are too large, or that the real one lacks, and can choose the wrong order."], "structure": {"cell": {"a": 3.539, "b": 13.269, "c": 3.15}, "sites": [["Nb", "2a", 0, 0, 0], ["Fe", "4i", 0, 0.3255, 0], ["Fe", "4j", 0, 0.172, 0.5], ["B", "4j", 0, 0.435, 0.5]], "relaxed_in": "r²SCAN", "starting_structure": "a calculated one from the Alexandria database"}, "values": {"mean_charges_e": {"Nb": 1.44, "Fe": 0.09, "B": -0.9}, "mean_basin_volumes_Å3": {"Nb": 12.3, "Fe": 10.7, "B": 9.4}}, "ground_state": {"method": "r²SCAN", "program": "our DFT code", "energy_above_hull_meV_per_atom": 74, "magnetic_order": "ferromagnetic"}, "run_times": {"this_property": ["Our DFT code, r²SCAN single point with Bader charges (7 atoms, 1,152 k-points, spin-polarised): 29 s on 16 vCPUs (AMD EPYC)."]}}